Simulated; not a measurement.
{"formula": "Cs2GeSe3", "space_group": "C2/m", "property": "surface energy and band edges", "of": {"face": "(2 0 -1)", "termination": "Cs, with Se at 1.52 Å beneath it as cut"}, "method": {"name": "r²SCAN+rVV10 on a slab, with HSE06 for the band edges that are marked so", "program": "dft", "known_error": "In our tests on ten faces, ionisation energies were on average 0.4 eV off in HSE06 and 0.8 in r²SCAN, and up to 1.1 and 1.7 too low (MgO), and seven faces' affinities 0.3 and 0.4 eV off on average, and up to 0.9 and 1.2; the surface energy is untested."}, "notes": ["The cut isn't flat, but goes round some atoms.", "The cut breaks 18.8 Cs–Se (3.51 to 4.02 Å) bonds per nm², for the two new faces together.", "The slab is bare and stoichiometric. A learned potential (PET-OMat) chose its cut and starting positions, from which r²SCAN+rVV10 relaxed it, with its middle held. A reconstruction may have been missed.", "The remaining notes are on the crystal's structure and ground state.", "The gap in r²SCAN+rVV10 is typically 20 to 30% too narrow, by our tests."], "caution": "The crystal's structure or ground state is in some doubt; see the notes after the results.", "structure": {"cell": {"a": 14.068, "b": 7.383, "c": 10.244, "beta": 123.53}, "sites": [["Cs", "4i", 0.0847, 0, 0.3615], ["Cs", "4i", 0.2991, 0, 0.1782], ["Ge", "4i", 0.3844, 0, 0.8168], ["Se", "4g", 0, 0.2582, 0], ["Se", "4i", 0.2053, 0, 0.7722], ["Se", "4i", 0.3941, 0, 0.6001]], "relaxed_in": "r²SCAN+rVV10", "starting_structure": "a calculated one from the Materials Project", "slab": {"atoms": 36, "thickness_A": 20.8, "surface_cell": {"a": 7.38, "b": 9.4, "gamma": 113.1}}}, "values": {"surface_energy_J_per_m2": 0.33, "ionisation_energy_eV": 3.45, "electron_affinity_eV": 1.42, "ionisation_energy_hse06_eV": 3.84, "electron_affinity_hse06_eV": 1.17, "gap_at_face_eV": 2.03, "tensile_surface_stress_averaged_over_directions_N_per_m": -0.2, "outer_atoms_move_out_from_slab_middle_A": {"Cs": -0.56}}, "ground_state": {"method": "r²SCAN+rVV10", "program": "dft", "energy_above_hull_meV_per_atom": 0, "magnetic_order": "none"}, "notes_on_the_results": {"notes": ["Another cut of this face gives 0.24 J/m².", "The remaining notes are on the crystal's structure and ground state.", "Learned potentials relaxed some other structures of this formula and put them higher, and DFT didn't calculate them, so one may still be lower."]}, "run_times": {"this_property": ["The learned potential PET-OMat, first guess at the structure, which DFT may not use (12 atoms): 10 s on 4 vCPUs (AMD EPYC).", "The learned potential PET-OMat, screening and relaxations of candidate slabs, 3 runs (at most 128 atoms): from 45 s (1 face) to 6.9 min (14 faces) on 16 vCPUs (AMD EPYC), summing to 8.4 min.", "r²SCAN+rVV10 relaxation in a fixed cell, 10 runs (cell with vacuum): from 25 s (24 atoms, 6 k-points, 4 steps) to 51 s (36 atoms, 9 k-points, 5 steps) on 16 vCPUs (AMD EPYC), summing to 6.0 min.", "r²SCAN+rVV10 single point, 11 runs (cell with vacuum): from 11 s (24 atoms, 9 k-points) to 27 s (36 atoms, 9 k-points) on 16 vCPUs (AMD EPYC), summing to 3.4 min.", "r²SCAN+rVV10 single point, 7 runs: from 14 s (12 atoms, 3×3×3 k-mesh) to 40 s (24 atoms, 4 k-points, cell with vacuum) on 4 vCPUs (AMD EPYC), summing to 2.5 min.", "r²SCAN+rVV10 single point with band energies, 5 runs (36 atoms, 9 k-points, cell with vacuum): from 39 s (bands at 17 k-points) to 47 s (bands at 20 k-points) on 16 vCPUs (AMD EPYC), summing to 3.5 min.", "r²SCAN+rVV10 single point with band energies, 2 runs (12 atoms, bands at 1 k-point): 10 s (18 k-points) and 11 s (3×3×3 k-mesh) on 4 vCPUs (AMD EPYC).", "HSE06 single point with band energies (12 atoms, 3×3×3 k-mesh, bands at 2 k-points): 21 s on 16 vCPUs (AMD EPYC).", "HSE06 single point, 5 runs (24 atoms, 4 k-points, cell with vacuum): 36 to 55 s each on 16 vCPUs, summing to 3.9 min.", "Together these used 7.0 vCPU-hours.", "These runs were for 5 cuts of its faces together."]}}